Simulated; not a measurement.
{"step": "Ru(C6H6)(chd)* → Ru(cyclo[CH2CHCHCHCHCH])(C6H6)* + H*", "covered_by": "C2H5*, 7 in the cell, or 4.3 a nm²", "abbreviations": {"chd": "1,3-cyclohexadiene, C6H8", "C6H6": "benzene, C6H6"}, "face": "RuAl(100)", "about": "Part of a network of reactions for the thermal atomic layer deposition of RuAl on itself. The slab was cut from the crystal at rev-vdW-DF2's lattice (a = 2.993 Å), and is 8.8 Å thick, with its lowest 57% of atoms held and Al outermost. In rev-vdW-DF2 it had the lowest surface energy of 8 endings of 5 low-index faces that aren't polar, each in its smallest cell, at chemical potentials midway between those of the film's equilibria with its two neighbouring solids. In rev-vdW-DF2's tests of this slab with Cl, CO and an adatom, a finer k-mesh than the energies' moved an energy of adsorption by up to 0.02 eV (0.9%), a wider cell (where the site was the same) by 0.02 eV (0.9%), and more held layers by 0.02 eV (1.2%), where the percentages are of those energies' mean size.", "method": "Plane-wave PAW DFT in our DFT code. rev-vdW-DF2 made the structures and vibrations, from starts that learned potentials proposed, and r²SCAN+rVV10, optB88-vdW and RPBE are single points on those structures. optB88-vdW is close kin to rev-vdW-DF2, so their agreement shows little. RPBE has no dispersion, so it binds large fragments too weakly, to the slab and to each other. A star marks what is adsorbed. Energies are electronic, with no zero-point energy unless they say so. PET-MAD ran with D3 dispersion. The slab is Al72Ru54, with its lowest 72 atoms held, in a cell of 1.61 nm² by 30 Å, with a dipole correction. Its k-mesh is 2×2 shifted for structures and 3×3 for energies, which are extrapolated from a Gaussian smearing of 0.2 eV. Each energy had a search for lower electronic states. rev-vdW-DF2's also tested for a magnet, and the other methods have spin only where it found one. In a bond or a structure the slab's atoms are marked (s) and the layer's (l), and z is from the slab's highest atom under the layer alone. Atoms count as bonded within 1.22 times the sum of their covalent radii plus 0.1 Å, and hollows of different stacking aren't told apart. Wavenumbers are with the slab held still, so by the reduced mass the stretch of a bond to one of its atoms is too low, by up to about half where that atom is much the lighter. The layer is held still too, so the stretch of a heavy atom's bond to one of its light atoms can be several times too low. The layer's copies are spectators, and whatever the equation names is added to them. Every structure has that same count, which stay whole on the slab but are arranged anew, and its energy is taken against the layer alone, as its own search arranged it, which needn't be the lowest way. What is added can squeeze the spectators into the rest of a small cell, which can cost more than on a wide face at this coverage. Only a metal atom that is added, bare or in a complex, may bond to spectators, and not if one of its ligands is their like. Any other bond to one counts as another species, and so as another step. Whether such a layer would form, or last at a process's temperature, isn't tested here. Each reactant and product is at its lowest found, in a cell of its own with the whole layer. But Ru(C6H6)(chd)* was sought by landing the free molecule, so a lower form may lie behind a barrier. A path may pass through such a form, and the values still count from the given one.", "the_layer_alone_in_rev-vdW-DF2": {"copies_by_their_bonds": {"C to 1 Al": 7}}, "search": "The learned potential PET-MAD began 18 scans and 40 guesses with the bonds half made, tried tops in 112 further arrangements of the spectators, and refined the lowest. DFT tried 2 of its lowest paths, and a lower one may exist. Moves between sites, of the spectators too, are taken to be faster than the step.", "known_errors": ["Against 15 barriers of small molecules on Ru, Rh, Ir and NiAl, derived from measurements (three are those of functionals that match molecular beams, one of them RPBE), the mean absolute error was 0.41 eV (46% of the mean size) in rev-vdW-DF2, 0.50 (55%) in r²SCAN+rVV10, 0.35 (39%) in optB88-vdW and 0.16 (18%) in RPBE. On average rev-vdW-DF2 put the 7 from the gas 0.56 eV (77%) too low, the 5 splittings on the surface 0.29 eV (31%) too low and the 3 recombinations 0.28 eV (22%) too high. In rev-vdW-DF2, 29 differences between them of over 0.2 eV (0.87 on average) were 58% off, and 86% had the right sign. So rev-vdW-DF2 missed our pass mark (0.2 eV and 25%, with differences under 50% off and 85% right in sign). RPBE met it. Trends between faces are barely tested. No measured case had a halogen, a precursor or a large ligand, or was on Mo or a silicide.", "In all 26 whole reactions that were checked against tabulated enthalpies (of metal halides, carbonyls and RuO₄), all four methods put the way from the gaseous precursor to the film too far uphill, by a mean 1.6 to 1.9 eV a molecule (47% to 57% of the mean size). Their spread doesn't show this error, and how it's shared among the steps is unknown.", "That check is of clean faces. Among spectators only two values were checked, water's binding among O on Ru and CO's barrier to burning among O on Rh (with 0.44 of a layer, against the measured 0.5), and the mean absolute error was 0.18 eV (20% of the mean size) in rev-vdW-DF2, 0.33 (37%) in r²SCAN+rVV10, 0.18 (21%) in optB88-vdW and 0.27 (30%) in RPBE. These are too few for a pass.", "A lower arrangement may exist. A fragment that is no step's reactant has seldom had such a start.", "Of 161 random states and tops on covered faces, a search twice as long from another seed found one lower by over 0.1 eV for 29 (18%), by 1.12 eV at most, and only a higher one for 25. It found one for 1 of the 2 that had none.", "In 14 random cases with no spin in the narrower cells, VASP's r²SCAN+rVV10 gave the saddles' heights over their two ends within 0.008 eV of this program's on average (1.0% of their mean size), and 0.04 eV at worst."], "outcome": "The top is a saddle that was converged on DFT's forces, with a negative curvature along its mode. DFT relaxations from its two sides gave the structures before and after it. Those could stop at 0.05 eV/Å, so either may be a shelf and no true minimum.", "top_above_the_reactants_eV": {"covered": {"rev-vdW-DF2": 1.05, "r²SCAN+rVV10": 1.08, "optB88-vdW": 1.04}, "clean": {"rev-vdW-DF2": 0.76, "r²SCAN+rVV10": 0.98, "optB88-vdW": 0.8, "RPBE": 1.12}}, "top_above_the_free_molecule_eV": {"covered": {"rev-vdW-DF2": 0.53, "r²SCAN+rVV10": 0.42, "optB88-vdW": 0.3, "RPBE": 2.6, "range": "2.30 eV, 239% of their mean size (0.23 eV without RPBE)", "signs": "agree"}, "clean": {"rev-vdW-DF2": 0.12, "r²SCAN+rVV10": 0.3, "optB88-vdW": 0.05, "RPBE": 1.33}}, "rise_of_the_top_from_the_clean_face_eV": {"rev-vdW-DF2": 0.41, "r²SCAN+rVV10": 0.12, "optB88-vdW": 0.26, "RPBE": 1.26, "range": "1.14 eV, 222% of their mean size (0.29 eV without RPBE)", "signs": "agree"}, "rates": {"about": "By transition-state theory, at kT/h over the highest in free energy of the top and the two sides, with no tunnelling, diffusion or count of equivalent paths. Where two fragments meet, a constant is per site, and is to be multiplied by both coverages. The adsorbate's atoms vibrate harmonically on a rigid slab, with imaginary modes and those under 50 cm⁻¹ raised to that, which understates the entropy of what is loosely bound. They leave out the layer's own vibrations and the entropy of its arrangements. The products apart have no energy here, so no rise to them is counted.", "°C": [200, 300, 400], "forward": {"rev-vdW-DF2_zero_point_change_to_the_top_eV": -0.13, "rev-vdW-DF2_prefactor_over_the_top_at_300_°C_per_s": "1.6e+12", "log10_rate_constant_per_s": {"rev-vdW-DF2": [2.3, 4.1, 5.3], "r²SCAN+rVV10": [2.0, 3.9, 5.1], "optB88-vdW": [2.4, 4.2, 5.4], "RPBE": [-1.5, 0.9, 2.6], "range": [3.9, 3.3, 2.8], "range_without_RPBE": [0.4, 0.3, 0.3]}}, "from_the_gas": {"about": "Of an ideal gas that is trapped at every collision, and then either leaves or takes this step, on 15 sites a nm². It assumes a free way to where the path begins, which may be a ready hole in the layer, so the real chance may be orders of magnitude lower.", "collisions_per_site_and_s_at_10_Pa": [5000.0, 4600.0, 4200.0], "log10_chance_per_collision_if_the_way_in_is_free": {"rev-vdW-DF2": [-10.3, -9.3, -8.6], "r²SCAN+rVV10": [-9.2, -8.4, -7.8], "optB88-vdW": [-7.9, -7.3, -6.9], "RPBE": [-32.3, -27.5, -24.1], "range": [24.4, 20.2, 17.2], "range_without_RPBE": [2.4, 2.0, 1.7]}}}, "in_rev-vdW-DF2": {"apart": {"Ru(C6H6)(chd)*": "no bond to the slab"}, "along_the_path": {"before": {"eV_against_the_top_on_the_structures_mesh": -1.1, "parting_C8–H9_Å": 1.12, "bonded": "no bond to the slab"}, "top": {"eV_against_the_top_on_the_structures_mesh": 0.0, "parting_C8–H9_Å": 2.0, "bonded": "H to 1 Al"}, "after": {"eV_against_the_top_on_the_structures_mesh": -0.07, "parting_C8–H9_Å": 2.63, "bonded": "H to 1 Al"}}, "at_the_top": {"bonds_to_the_slab_Å": {"H9–Al(s)": [1.68]}, "own_bonds_Å": {"Ru1–C2": 2.16, "Ru1–C4": 2.18, "C2–C4": 1.43, "Ru1–C6": 2.2, "C4–C6": 1.44, "Ru1–C8": 2.48, "C8–C11": 1.51, "Ru1–C14": 2.2, "C2–C14": 1.42, "C11–C14": 1.51, "Ru1–C16": 2.22, "Ru1–C18": 2.24, "C16–C18": 1.42, "Ru1–C20": 2.23, "C18–C20": 1.42, "Ru1–C22": 2.25, "C20–C22": 1.43, "Ru1–C24": 2.23, "C22–C24": 1.42, "Ru1–C26": 2.2, "C16–C26": 1.42, "C24–C26": 1.43}, "bader_charge_e": -0.08, "bader_charges_e": {"Ru1": 0.67, "C2": -0.1, "C4": -0.13, "C6": -0.12, "C8": -0.04, "C11": 0.09, "C14": -0.09, "C16": -0.07, "C18": -0.06, "C20": -0.08, "C22": -0.07, "C24": -0.07, "C26": -0.08}, "work_function_eV": {"the_layer_alone": 4.21, "with_it": 2.69}, "wavenumbers_cm-1": "272i 25 38 48 51 67 75 104 147 161 254 296 332 342 360 392 406 408 454 512 546 564 597 600 605 615 634 767 787 795 842 860 867 881 897 905 915 923 939 945 955 968 987 992 994 1002 1022 1079 1115 1126 1127 1131 1136 1158 1279 1299 1316 1369 1377 1404 1408 1420 1422 1426 1443 1477 1487 1498 2792 3013 3061 3061 3073 3087 3091 3097 3102 3109 3112 3113 3123", "to_the_nearest_spectators_Å": ["H5–H(l) 1.92", "H7–H(l) 2.10", "H9–H(l) 2.18"]}}, "notes": ["In RPBE the reactant lies above the free molecule at this structure, so barriers and rates from that state mean little there."], "run_times": ["a search for a fragment's layers with the learned potential PET-MAD (252 atoms): 12,454 s on 16 vCPUs (Intel Xeon).", "anneals by molecular dynamics, and relaxations with a learned potential, and not DFT (175 atoms): 81 s on one shared H100.", "relaxations with a learned potential, and not DFT (175 atoms): 2 s on one shared H100.", "rev-vdW-DF2 relaxation of a slab in our DFT code, 4 runs (175 atoms): 168 to 831 s each on 16 vCPUs (AMD EPYC, Intel Xeon).", "rev-vdW-DF2 single point on a slab in our DFT code, with a search for lower electronic states, 3 runs (175 atoms): 78 to 1,079 s each on 16 vCPUs (AMD EPYC, Intel Xeon).", "a search for a fragment's poses with the learned potential PET-MAD (153 atoms): 1,210 s on 16 vCPUs (AMD EPYC).", "a search for a step's saddles with the learned potential PET-MAD, 2 runs (153 to 202 atoms): 4,520 to 6,624 s each on 16 vCPUs (AMD EPYC).", "a search for a fragment's poses among spectators with the learned potential PET-MAD (202 atoms): 2,051 s on 16 vCPUs (AMD EPYC).", "rev-vdW-DF2 search for a saddle and its ends in our DFT code, with the learned potential PET-MAD choosing the steps (202 atoms): 5,360 s on 16 vCPUs (AMD EPYC).", "r²SCAN+rVV10 single point on a slab in our DFT code, with a search for lower electronic states (175 atoms): 404 s on 16 vCPUs (Intel Xeon).", "optB88-vdW single point on a slab in our DFT code, with a search for lower electronic states (175 atoms): 159 s on 16 vCPUs (AMD EPYC).", "RPBE single point on a slab in our DFT code, with a search for lower electronic states (175 atoms): 93 s on 16 vCPUs (AMD EPYC).", "rev-vdW-DF2 single point on a slab in our DFT code, with a search for lower electronic states (202 atoms): 201 s on 32 vCPUs (AMD EPYC).", "r²SCAN+rVV10 single point on a slab in our DFT code, with a search for lower electronic states (202 atoms): 237 s on 32 vCPUs (Intel Xeon).", "optB88-vdW single point on a slab in our DFT code, with a search for lower electronic states (202 atoms): 81 s on 32 vCPUs (AMD EPYC).", "RPBE single point on a slab in our DFT code, with a search for lower electronic states (202 atoms): 54 s on 32 vCPUs (AMD EPYC).", "rev-vdW-DF2 force constants of an adsorbate by finite differences in our DFT code, 5 runs (202 atoms): 929 to 2,280 s each on 16 vCPUs (AMD EPYC, Intel Xeon)."]}